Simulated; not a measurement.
{"formula": "Cs2P3Se6", "space_group": "P2_1/c", "property": "electric field gradients and quadrupole couplings", "method": {"name": "r²SCAN+rVV10", "program": "dft", "known_error": "In our tests on 74 crystals, 83 quadrupole couplings of various elements lay typically 10% from the measured ones, and within 25% four times in five, though small ones can be far off."}, "notes": ["The gradients are for atoms at rest. Vzz is the tensor's principal value of largest size. A coupling is the size of eQVzz/h, for the isotope's tabulated quadrupole moment Q (Stone, IAEA, INDC(NDS)-0833, 2021). A site's number counts its element's sites in the structure's order.", "The remaining notes are on the crystal's structure and ground state.", "The gap in r²SCAN+rVV10 is typically 20 to 30% too narrow, by our tests."], "caution": "Some of these results are doubtful; see the notes after them.", "structure": {"cell": {"a": 10.903, "b": 10.611, "c": 15.117, "beta": 126.82}, "sites": [["Cs", "4e", 0.1538, 0.5016, 0.1781], ["Cs", "4e", 0.2567, 0.5005, 0.7461], ["P", "4e", 0.1355, 0.701, 0.4419], ["P", "4e", 0.3527, 0.6815, 0.0572], ["P", "4e", 0.4953, 0.5492, 0.5631], ["Se", "4e", 0.0022, 0.2126, 1.0006], ["Se", "4e", 0.0257, 0.7482, 0.2724], ["Se", "4e", 0.2419, 0.5003, 0.4821], ["Se", "4e", 0.2973, 0.0114, 0.5097], ["Se", "4e", 0.4621, 0.7354, 0.2249], ["Se", "4e", 0.4863, 0.7444, 0.4948]], "relaxed_in": "r²SCAN+rVV10", "starting_structure": "a measured one from the Crystallography Open Database"}, "values": {"sites": {"Cs1": {"Vzz_1e21_V_per_m2": 3.93, "asymmetry": 0.47, "Vzz_axis": "towards a neighbouring P", "isotope": "133Cs", "quadrupole_coupling_size_MHz": 0.326, "highest_NQR_line_MHz": 0.068}, "Cs2": {"Vzz_1e21_V_per_m2": 2.53, "asymmetry": 0.84, "Vzz_axis": "towards a neighbouring Se", "isotope": "133Cs", "quadrupole_coupling_size_MHz": 0.21, "highest_NQR_line_MHz": 0.042}, "P1": {"Vzz_1e21_V_per_m2": 4.35, "asymmetry": 0.22}, "P2": {"Vzz_1e21_V_per_m2": 3.88, "asymmetry": 0.53}, "P3": {"Vzz_1e21_V_per_m2": -9.17, "asymmetry": 0.53}, "Se1": {"Vzz_1e21_V_per_m2": 48.2, "asymmetry": 0.22}, "Se2": {"Vzz_1e21_V_per_m2": 48.0, "asymmetry": 0.21}, "Se3": {"Vzz_1e21_V_per_m2": -49.0, "asymmetry": 0.35}, "Se4": {"Vzz_1e21_V_per_m2": 48.3, "asymmetry": 0.21}, "Se5": {"Vzz_1e21_V_per_m2": 47.2, "asymmetry": 0.05}, "Se6": {"Vzz_1e21_V_per_m2": -48.1, "asymmetry": 0.26}}}, "ground_state": {"method": "r²SCAN+rVV10", "program": "dft", "energy_above_hull_meV_per_atom": 0, "magnetic_order": "none"}, "notes_on_the_results": {"notes": ["Where the asymmetry is near 1, Vzz's sign and axis say little."]}, "run_times": {"this_property": ["r²SCAN+rVV10 single point with electric field gradients (44 atoms, 36 k-points): 37 s on 16 vCPUs (AMD EPYC)."]}}